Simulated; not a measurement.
{"formula": "NaBa4Bi3O", "space_group": "I4/mcm", "property": "Bader charges", "method": {"name": "r²SCAN+rVV10, with Bader's analysis of the density", "program": "our DFT code", "known_error": "In our tests on over 100 crystals, our DFT code's and VASP's mean charges of an element differed by 0.01 e in the median, and by about 0.3 e at most, in perchlorates, where our DFT code's match a calculation with all the electrons."}, "notes": ["Sites are numbered by element in the order of the structure's list, and are given only where an element's atoms differ by 0.05 e or more.", "A Bader charge is not an oxidation state: in a salt it's usually smaller, and in an alloy it also counts how the atoms share the space.", "Our own script averages the atoms' charges, and gives any maximum of the density on a bond between two like atoms of a non-metal or metalloid to those atoms.", "The values leave out spin–orbit coupling.", "The remaining notes are on the crystal's structure and ground state.", "Without spin–orbit coupling, the gap in r²SCAN+rVV10 of a compound of Pb, Bi or Po can be far wider than the real one, as it is in PbTe and Bi₂Te₃.", "With spin–orbit coupling a gap in r²SCAN+rVV10 is usually too narrow, so it needn't be nearer the real one than the gap without."], "structure": {"cell": {"a": 8.742, "c": 16.995}, "sites": [["Na", "4c", 0, 0, 0], ["Ba", "16l", 0.1584, 0.6584, 0.1547], ["Bi", "4a", 0, 0, 0.25], ["Bi", "8h", 0.3749, 0.8749, 0], ["O", "4b", 0, 0.5, 0.25]], "relaxed_in": "r²SCAN+rVV10", "starting_structure": "a guess, made by putting other elements into another crystal's structure, and relaxing or resizing it with learned potentials"}, "values": {"mean_charges_e": {"Na": 0.8, "Ba": 1.3, "Bi": -1.51, "O": -1.45}, "charges_of_unlike_sites_e": {"Bi1": -1.87, "Bi2": -1.33}, "mean_basin_volumes_Å3": {"Na": 12.3, "Ba": 30.3, "Bi": 57.3, "O": 19.2}}, "ground_state": {"method": "r²SCAN+rVV10", "program": "our DFT code", "energy_above_hull_meV_per_atom": 0, "magnetic_order": "none"}, "run_times": {"this_property": ["Our DFT code, r²SCAN+rVV10 single point with Bader charges (18 atoms, 75 k-points): 47 s on 4 vCPUs (Intel Xeon)."]}}